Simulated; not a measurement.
{"formula": "La2Fe3B5", "space_group": "C2", "property": "orbital make-up of the electronic states", "method": {"name": "r²SCAN, with Löwdin's projections of the states", "program": "our DFT code", "known_error": "In our tests on 61 crystals, our DFT code and VASP agreed within 0.05 eV on a centre and 1 point on a share nine times in ten, but another choice of orbitals often changes a share by 10 to 60% of itself, and typically moves a centre by 0.1 eV, or by 0.3 for an early metal's d and 0.7 for a metal's p."}, "notes": ["Our DFT code projects the states on free atoms' orbitals, made orthogonal by Löwdin's method, and our own script averages over energy, so counts and shares are approximate.", "A shell's centre is the mean energy of the middle 80% of its filled states, over all its element's atoms, and its marks are the means around their 10% and 90% points. Its count includes its share of the bonds, so a formally empty shell has one too.", "Energies are from the Fermi level, and states are counted down to −12 eV, or −17 for La 5d and B 2p. A shell may have gaps between its marks, so its centre is a mean and needn't be a level. Weight in a distant band can pull a mark far out, and the centre too.", "Densities of states are of both spins, and are converged to about 5%, except beside narrow peaks and in dips. Those at the Fermi level are averaged over about 0.1 eV, so beside a steep edge they take in its tail.", "The rest of the states lies in shells that aren't named, such as most elements' outer s, or in no orbital, as between the atoms. Most metals' empty p shells aren't projected on, so their neighbours' counts and shares take in part of that weight.", "The d shell of La is wide enough to take in part of the neighbours' states, so its weight in the filled states and at the Fermi level can be too high.", "The f shell of La is empty in the free atom, so its count is mixed in from other states, and its weight in the filled states and at the Fermi level depends much on the projection.", "The remaining notes are on the crystal's structure and ground state.", "r²SCAN puts the magnetic metals Cr, Fe and Co too low in energy beside many of their compounds, so one that has been made can seem unstable, most of all where that element is among its competing phases.", "r²SCAN can give a metal moments that are too large, or that the real one lacks, and can choose the wrong order."], "structure": {"cell": {"a": 10.584, "b": 3.877, "c": 7.754, "beta": 124.93}, "sites": [["La", "4c", 0.1734, 0, 0.7632], ["Fe", "2a", 0, 0.8012, 0], ["Fe", "4c", 0.1359, 0.5126, 0.4135], ["B", "2b", 0, 0.5089, 0.5], ["B", "4c", 0.0274, 0.2918, 0.1234], ["B", "4c", 0.1402, 0.0034, 0.3226]], "relaxed_in": "r²SCAN", "starting_structure": "a guess, made by putting other elements into a structure that a learned potential had relaxed, and scaling its cell"}, "values": {"filled_shells": {"La 5d": {"electrons_per_atom": 2.2, "centre_eV": -2.9, "lower_mark_eV": -7.8, "upper_mark_eV": -0.5}, "La 4f": {"electrons_per_atom": 0.2, "centre_eV": -2.15, "lower_mark_eV": -5.8, "upper_mark_eV": -0.4}, "Fe 3d": {"electrons_per_atom": 6.8, "centre_eV": -2.45, "lower_mark_eV": -4.6, "upper_mark_eV": -0.7}, "B 2p": {"electrons_per_atom": 2.5, "centre_eV": -3.82, "lower_mark_eV": -8.3, "upper_mark_eV": -1.4}}, "states_at_the_fermi_level_per_eV_per_atom": 0.39, "mean_states_per_eV_per_atom_in_ranges_from_the_fermi_level": {"−1.5 to 0 eV": 0.57, "−0.3 to 0 eV": 0.44, "0 to 0.3 eV": 0.41, "0 to 1.5 eV": 0.54}, "shares_at_the_fermi_level_percent": {"Fe 3d": 53, "La 5d": 22, "B 2p": 16, "La 4f": 3, "the rest": 6}, "states_at_the_fermi_level_per_eV_per_atom_of_its_element": {"La 5d": 0.43, "La 4f": 0.054, "Fe 3d": 0.69, "B 2p": 0.12}}, "ground_state": {"method": "r²SCAN", "program": "our DFT code", "energy_above_hull_meV_per_atom": 112, "magnetic_order": "antiferromagnetic"}, "notes_on_the_results": {"notes": ["Within 1.5 eV of the Fermi level the density of states, per eV and atom and averaged over about 0.1 eV, is highest (0.81) at +1.40 eV. Within 1.5 eV of the Fermi level it is lowest (0.30) at −0.45 eV."]}, "run_times": {"this_property": ["Our DFT code, r²SCAN single point with density of states (20 atoms, 210 k-points, 1,430-point k-mesh for the density of states, spin-polarised): 5.7 min on 16 vCPUs (AMD EPYC)."]}}